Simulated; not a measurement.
{"conductor": "Ta (bcc)", "space_group": "Im-3m (229)", "shape": "a free-standing wire along [110]", "atoms_in_the_bare_cut's_repeat": "Ta4", "nominal_diameter_nm_at_r²SCAN's_lattice": 0.44, "series": ["The wires of Ta (bcc) along [110]"], "about": "The ballistic conductance counts the channels that are open along the current, with the atoms at rest. It's the most that this perfect periodic structure could pass, with ideal contacts, and isn't a resistivity: a real line conducts far less once it's longer than a mean free path, and roughness can scatter its surface's states most.", "method": "Plane-wave PAW DFT in VASP, in r²SCAN, PBEsol, RPBE and PBEsol+SOC, at 450 eV, with the datasets Ta_pv, about 11 Å of vacuum and no dipole correction. The structure is r²SCAN's, and in PBEsol and RPBE it's scaled evenly to that method's own bulk volume, without being relaxed again. PBEsol+SOC adds spin–orbit coupling to PBEsol's converged potential, without further self-consistency. The self-consistent run, which gives the work function, has a Gaussian smearing of 0.06 eV, and k-points that span 60 Å or more. In its fixed potential we took the bands and their slopes at 68 k-points in r²SCAN, on a mesh that is 10 times as fine near the Fermi level. Our own script then continued each level linearly across its cell of that mesh, found the chemical potential at 300 K, and averaged the number of open channels over the electrons' energies. The bulk's values are calculated likewise, along the same direction. The nominal diameter and cross-section are those of a cylinder that holds the conductor's atoms at the bulk's mean volume for an atom. The excess energy is at 0 K, over as much of the bulk crystal as its atoms make. 1 fΩ m² is 10⁻¹⁵ Ω m², and one quantum is 77.5 µS.", "structure_found_by": "Of the round cuts of about this diameter through the crystal, we took the one that breaks the fewest bonds for its girth, by a count of bonds and not by DFT. It keeps r²SCAN's bulk lattice along its axis, in the shortest repeat. PBEsol relaxed all its atoms, both as cut and from a shaken start with no symmetry. The shaken one ended no lower, to within 4 meV, so r²SCAN then relaxed the other. Longer repeats and other packings weren't searched, so it needn't be the lowest form, and a real wire might reconstruct or break up. r²SCAN's relaxation has 0.1 eV of smearing, and k-points that span 40 Å or more. With those it also tried a start with parallel moments and one with mixed signs. The cell is 0.011 eV lower with moments, so it was relaxed again with them. r²SCAN's final run at that structure had a largest moment of 0.04 μB and a conductance along [110] of 1.94 per fΩ m². It started from the relaxation's moments on the atoms, which needn't restart the relaxation's state. Another start ended 8 meV lower, with a largest moment of 0.09 μB and a conductance along [110] of 1.59 per fΩ m². On k-points that span 150 Å, a new start gained 97.7 meV at best. We then relaxed it once more, from our first start with mixed signs, which had ended lower still, with those k-points and the final run's smearing, and with each stage taking the last one's density. It then lay 99 meV below the first of those two states. The results are all at this last structure, where the other methods have no spin, unless one of several starts with parallel or mixed moments ended over 3 meV lower, and a gain of under 30 meV held on denser k-points (PBEsol+SOC had no such start). Another magnetic order may be lower still.", "tests": "Our sums gave free electrons' exact conductance within 1% in one, two and three dimensions, but they can miscount at a node or a small gap, usually upwards, unless the mesh there is very fine. Several metals' bulk conductances are within about 1% of those that a second code, our DFT code, gave by another method, and CoSi's and CuAl2's within 3%. A finer mesh moved most tested bulks' by at most about 1%. In six wires, of Cu, Ru, Mo, NiAl, CoSi and NbAs, a cutoff of 600 eV, 5 Å more vacuum or denser k-points in the self-consistent run moved r²SCAN's conductance by at most 1.3%, its excess energy by 0.2% and its work function by 0.09 eV (2%). Two other settings matter more. ", "lab_check": "The conductance hasn't been checked against measurements. The work functions missed our check, on 24 clean faces of ten elements, in films of 1.5 nm or more, against Derry, Kern and Worth's recommended values (as arXiv:1902.07811 quotes them). On average r²SCAN's were 0.28 eV (5.9%) off, PBEsol's 0.20 eV (4.2%) and RPBE's 0.41 eV (8.7%), mostly too low, where our mark was 5%. Their changes between faces were 38 to 43% off, against a mark of 35%, though about 89% had the right sign.", "doubts": ["Some of these results are doubtful; see the notes after them."], "results": {"r²SCAN": {"ballistic_conductance_along": {"[110]": {"in_quanta_of_2e2_over_h": 1.98, "per_area_of_the_cross_section_per_fOhm_m2": 0.989, "the_bulk's_per_fOhm_m2": 1.7, "over_the_bulk's": 0.581, "quanta_with_the_chemical_potential_shifted_by_eV": {"-0.2": 2.03, "-0.1": 1.99, "+0.1": 2.31, "+0.2": 2.95}, "conductivity_over_the_bulk's_if_all_states_had_one_lifetime": 0.539}}, "density_of_states_at_the_chemical_potential_per_eV_and_atom_of_the_conductor": 0.574, "the_bulk's_density_of_states": 1.22, "work_function_eV": 3.5, "excess_energy_eV_per_atom": 2.968, "excess_energy_per_nominal_surface_J_m2": 2.91, "moments_in_the_atoms'_spheres_muB": "under 0.01"}, "PBEsol": {"lengths_scaled_by": 0.992, "ballistic_conductance_along": {"[110]": {"in_quanta_of_2e2_over_h": 3.94, "per_area_of_the_cross_section_per_fOhm_m2": 2.01, "the_bulk's_per_fOhm_m2": 1.79, "over_the_bulk's": 1.12, "quanta_with_the_chemical_potential_shifted_by_eV": {"-0.2": 3.95, "-0.1": 3.99, "+0.1": 3.76, "+0.2": 3.61}, "conductivity_over_the_bulk's_if_all_states_had_one_lifetime": 0.983}}, "density_of_states_at_the_chemical_potential_per_eV_and_atom_of_the_conductor": 1.19, "the_bulk's_density_of_states": 1.26, "work_function_eV": 3.78, "excess_energy_eV_per_atom": 3.034, "excess_energy_per_nominal_surface_J_m2": 3.03}, "RPBE": {"lengths_scaled_by": 1.0092, "ballistic_conductance_along": {"[110]": {"in_quanta_of_2e2_over_h": 3.96, "per_area_of_the_cross_section_per_fOhm_m2": 1.94, "the_bulk's_per_fOhm_m2": 1.68, "over_the_bulk's": 1.15, "quanta_with_the_chemical_potential_shifted_by_eV": {"-0.2": 3.91, "-0.1": 3.99, "+0.1": 3.79, "+0.2": 3.93}, "conductivity_over_the_bulk's_if_all_states_had_one_lifetime": 1.03}}, "density_of_states_at_the_chemical_potential_per_eV_and_atom_of_the_conductor": 1.3, "the_bulk's_density_of_states": 1.33, "work_function_eV": 3.56, "excess_energy_eV_per_atom": 2.612, "excess_energy_per_nominal_surface_J_m2": 2.52}, "PBEsol+SOC": {"lengths_scaled_by": 0.992, "ballistic_conductance_along": {"[110]": {"in_quanta_of_2e2_over_h": 4.0, "per_area_of_the_cross_section_per_fOhm_m2": 2.03, "the_bulk's_per_fOhm_m2": 1.8, "over_the_bulk's": 1.13, "quanta_with_the_chemical_potential_shifted_by_eV": {"-0.2": 3.94, "-0.1": 3.99, "+0.1": 3.87, "+0.2": 3.46}, "conductivity_over_the_bulk's_if_all_states_had_one_lifetime": 1.0}}, "density_of_states_at_the_chemical_potential_per_eV_and_atom_of_the_conductor": 1.21, "the_bulk's_density_of_states": 1.3}}, "agreement_on_the_conductance_per_area": {"[110]": {"range_across_methods_as_percent_of_their_mean": 60, "it_is": "above the bulk's in some methods, and below it in others"}}, "inside_the_wire": {"about": "In r²SCAN. The shares of the conductance along [110] weigh each state by its projections on the atoms' spheres, which favour d orbitals.", "a_bond_joins_atoms_of_the_ideal_cut_within_A": 3.44, "percent_of_the_bulk's_bonds_lost": 64, "mean_change_in_a_bond's_length_percent": -7.9, "widest_distance_across_between_nuclei_A": 2.4, "percent_of_atoms_that_lost_a_bond": 100, "percent_of_the_conductance_on_those": 100}, "structure_in_r²SCAN": {"repeat_A": [[4.6793, 0.0, 0.0]], "currents'_directions": {"[110]": [1.0, 0.0, 0.0]}, "atoms_A": [["Ta", 0.0, 4.324, 5.17], ["Ta", 2.34, 2.626, 5.17], ["Ta", 2.34, 4.324, 6.868], ["Ta", 0.0, 2.626, 6.868]]}, "notes_on_the_results": {"doubts": ["r²SCAN's lower state has almost no moments in the atoms' spheres, as its spin cancels within each.", "It has moments in r²SCAN, unlike the bulk in these runs. r²SCAN tends to overestimate a metal's moments, so they may be too large or spurious.", "Only r²SCAN's values are of a state with spin, as the other methods' final runs have none, which is part of their spread.", "In r²SCAN two starts ended in different states of the spins, and this is the lowest that we found."]}, "run_times": ["r²SCAN relaxation of a bulk crystal, in VASP, 2 runs (1 atoms): 11 to 31 s each on 16 vCPUs (AMD EPYC, Intel Xeon).", "r²SCAN bands of a bulk crystal, in VASP (1 atoms): 319 s on 16 vCPUs (Intel Xeon).", "PBEsol relaxation of a bulk crystal, in VASP, 2 runs (1 atoms): 5 to 12 s each on 16 vCPUs (AMD EPYC, Intel Xeon).", "PBEsol bands of a bulk crystal, in VASP (1 atoms): 77 s on 16 vCPUs (AMD EPYC).", "RPBE relaxation of a bulk crystal, in VASP, 2 runs (1 atoms): 8 to 14 s each on 16 vCPUs (AMD EPYC).", "RPBE bands of a bulk crystal, in VASP (1 atoms): 88 s on 16 vCPUs (AMD EPYC).", "PBEsol bands with spin–orbit coupling of a bulk crystal, in VASP (1 atoms): 309 s on 16 vCPUs (Intel Xeon).", "PBEsol relaxation of a wire, in VASP, 2 runs (4 atoms): 26 to 55 s each on 16 vCPUs (AMD EPYC).", "r²SCAN relaxation of a wire, in VASP, 2 runs (4 atoms): 55 to 56 s each on 16 vCPUs (AMD EPYC).", "r²SCAN single point of a wire, in VASP, 9 runs (4 atoms): 28 to 1,637 s each on 16 vCPUs (AMD EPYC, Intel Xeon).", "r²SCAN bands of a wire, in VASP, 2 runs (4 atoms): 624 to 2,592 s each on 16 vCPUs (AMD EPYC, Intel Xeon).", "r²SCAN single point of a bulk crystal, in VASP (1 atoms): 83 s on 16 vCPUs (Intel Xeon).", "PBEsol bands of a wire, in VASP, 2 runs (4 atoms): 112 to 447 s each on 16 vCPUs (AMD EPYC, Intel Xeon).", "PBEsol single point of a wire, in VASP, 5 runs (4 atoms): 34 to 168 s each on 16 vCPUs (AMD EPYC, Intel Xeon).", "PBEsol single point of a bulk crystal, in VASP (1 atoms): 39 s on 16 vCPUs (AMD EPYC).", "RPBE bands of a wire, in VASP, 2 runs (4 atoms): 74 to 150 s each on 16 vCPUs (AMD EPYC).", "RPBE single point of a wire, in VASP, 5 runs (4 atoms): 33 to 229 s each on 16 vCPUs (AMD EPYC, Intel Xeon).", "RPBE single point of a bulk crystal, in VASP (1 atoms): 25 s on 16 vCPUs (Intel Xeon).", "PBEsol bands with spin–orbit coupling of a wire, in VASP, 2 runs (4 atoms): 357 to 500 s each on 16 vCPUs (AMD EPYC, Intel Xeon).", "r²SCAN relaxation and then bands of a wire, in VASP (4 atoms): 521 s on 16 vCPUs (AMD EPYC)."]}